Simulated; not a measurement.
{"formula": "KNOF2", "space_group": "Pnma", "property": "band gap under pressure", "method": {"name": "r²SCAN, from cells of slightly less and more volume with the shape and atoms relaxed, at 0 K", "program": "dft", "known_error": "In our tests of r²SCAN on nine mostly stiff crystals without moments, the gap's dE/d ln V was on average 1.0 eV from the measured one and its dE/dP 7 meV per GPa, though a soft crystal's error per GPa can be many times that."}, "notes": ["The remaining notes are on the crystal's structure and ground state.", "The gap in r²SCAN is typically 20 to 30% too narrow, by our tests."], "caution": "Some of these results are doubtful; see the notes after them.", "structure": {"cell": {"a": 6.838, "b": 6.279, "c": 7.309}, "sites": [["K", "4c", 0.1152, 0.25, 0.1172], ["N", "4c", 0.0191, 0.25, 0.7117], ["O", "4c", 0.0485, 0.25, 0.5628], ["F", "8d", 0.1739, 0.0186, 0.8156]], "relaxed_in": "r²SCAN", "starting_structure": "a calculated one from the Materials Project"}, "values": {"gap_slope_with_pressure_meV_per_GPa": 8.9, "gap_slope_with_log_volume_eV": -0.16, "least_direct_gap_slope_with_log_volume_eV": -0.05, "hydrostatic_bulk_modulus_GPa": 17.6}, "ground_state": {"method": "r²SCAN", "program": "dft", "energy_above_hull_meV_per_atom": 0, "band_gap_eV": 3.77, "magnetic_order": "none"}, "notes_on_the_results": {"notes": ["With 2% less and more volume (steps of 0.02 in ln V), and the shape and atoms relaxed, the pressure changes by +0.37 and −0.33 GPa, which is a bulk modulus of 17.6 GPa. Each 1% of volume changes a by 0.42%, b by 0.06% and c by 0.52%.", "The r²SCAN gap changes by +2 meV when squeezed and by −4 meV when stretched, so dE/d ln V is −0.16 eV and dE/dP is 8.9 meV per GPa.", "The least direct gap changes by +1 meV when squeezed and by −1 meV when stretched, so its dE/d ln V is −0.05 eV and its dE/dP is 3.1 meV per GPa.", "A slope of under 1 eV in the volume is within the method's error, so even its sign is unsure.", "The remaining notes are on the crystal's structure and ground state.", "The crystal's relaxation moved far from the starting structure."]}, "run_times": {"this_property": ["r²SCAN relaxation in a fixed cell, 8 runs (20 atoms, 128 k-points): from 11 s (1 step) to 30 s (7 steps) on 16 vCPUs (AMD EPYC), summing to 2.5 min.", "r²SCAN single point with band energies, 3 runs (20 atoms, 36 k-points): from 10 s (bands at 48 k-points) to 13 s (bands at 49 k-points) on 16 vCPUs (AMD EPYC), summing to 34 s.", "Together these used 49 vCPU-minutes."]}}